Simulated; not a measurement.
{"formula": "La3Au4Si2", "space_group": "C2/m", "property": "Bader charges", "method": {"name": "r²SCAN, with Bader's analysis of the density", "program": "our DFT code", "known_error": "In our tests on over 100 crystals, our DFT code's and VASP's mean charges of an element differed by 0.01 e in the median, and by about 0.3 e at most, in perchlorates, where our DFT code's match a calculation with all the electrons."}, "notes": ["Sites are numbered by element in the order of the structure's list, and are given only where an element's atoms differ by 0.05 e or more.", "A Bader charge is not an oxidation state: in a salt it's usually smaller, and in an alloy it also counts how the atoms share the space.", "Our own script averages the atoms' charges, and gives any maximum of the density on a bond between two like atoms of a non-metal or metalloid to those atoms.", "Electrons between the atoms, as in an electride, count as an atom's unless the density has a maximum there.", "The values leave out spin–orbit coupling."], "values": {"mean_charges_e": {"La": 1.68, "Au": -1.09, "Si": -0.33}, "charges_of_unlike_sites_e": {"Au1": -1.18, "Au2": -1.0}, "mean_basin_volumes_Å3": {"La": 21.7, "Au": 26.5, "Si": 21.1}}, "structure": {"cell": {"a": 11.298, "b": 4.454, "c": 8.895, "beta": 107.53}, "sites": [["La", "2a", 0, 0, 0], ["La", "4i", 0.3357, 0, 0.3369], ["Au", "4i", 0.0589, 0, 0.3807], ["Au", "4i", 0.286, 0, 0.9302], ["Si", "4i", 0.3937, 0, 0.7195]], "relaxed_in": "r²SCAN", "starting_structure": "a calculated one from the Alexandria database"}, "ground_state": {"method": "r²SCAN", "program": "our DFT code", "energy_above_hull_meV_per_atom": 6, "magnetic_order": "none"}, "run_times": {"this_property": ["Our DFT code, r²SCAN single point with Bader charges (9 atoms, 480 k-points): 18 s on 16 vCPUs (Intel Xeon)."]}}